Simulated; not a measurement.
{"material": "3 layers of InSe, stacked as AbbA BccB AbbA, in a vertical field", "series": ["3 layers of InSe, stacked as AbbA BccB AbbA: the vertical field changes"], "method": "Plane-wave PAW DFT in VASP, for free-standing layers, in r²SCAN+rVV10, rev-vdW-DF2 and LDA at 380 eV and 9×9 k-points. Each method's structures were relaxed with no field or carriers, and their atoms are held, so only the electrons respond. A uniform field is applied across the layers, with a dipole correction. The stated field is the one in the vacuum, which is D/ε₀, and is positive upward. HSE06 gives single points on the r²SCAN+rVV10 structures, at 350 eV and 6×6 k-points. Levels are generalised Kohn–Sham ones, on the mesh and the lines of symmetry, or for HSE06 on its mesh and at the main method's edges and valleys. There is no spin or spin–orbit coupling. Each layer's type of structure is assumed, and it may never have been made in that form. The FFT grids are set by hand, so that compared runs share them, and VASP warns wherever one is under its accurate size.", "definitions": "A stacking's letters are its planes' sites from the bottom, with capitals for the anions and a space between layers. The potential's step is the electrostatic potential in the vacuum above less that below, and so is positive where the dipole points up. Here the applied field's own drop is taken out, so the step has the layers' own dipole and the induced one. The screened thickness is the step's slope against the field, which for a uniform slab is its thickness times 1 − 1/ε. A gap is null where it wasn't calculated, or where the vacuum's own levels come near the conduction edge. Each list runs over the stated points.", "known_errors": ["The response to a field wasn't checked against measurements. With no field, r²SCAN+rVV10's steps are 10% off measured ones in bilayers and 20% in thicker stacks, for BN and dichalcogenides. It puts MoS₂'s above those of WS₂, MoSe₂ and WSe₂, where the one study of all four puts it lowest.", "With the atoms held, the lattice's own response is missing.", "Band edges and gaps weren't checked against measurements. These methods' gaps, HSE06's included, are usually under a free layer's quasiparticle gap."], "fields_V_per_nm": [-2, -1, -0.4, 0, 0.4, 1, 2], "stack": {"potential's_step_mV": {"r²SCAN+rVV10": [-4323.9, -2161.6, -864.8, 0.0, 864.8, 2161.6, 4324.5], "rev-vdW-DF2": [-4482.0, -2240.1, -896.0, 0.0, 896.0, 2240.0, 4482.7], "LDA": [-4383.7, -2190.9, -876.3, 0.0, 876.3, 2190.8, 4383.2], "HSE06": [-4290.1, null, null, 0.0, null, null, 4290.3]}, "screened_thickness_A": {"r²SCAN+rVV10": 21.62, "rev-vdW-DF2": 22.41, "LDA": 21.92, "HSE06": 21.45}, "gap_eV": {"r²SCAN+rVV10": [1.17, 1.261, 1.288, 1.293, 1.288, 1.261, 1.17], "rev-vdW-DF2": [0.664, 0.701, 0.712, 0.714, 0.712, 0.701, 0.664], "LDA": [0.759, 0.79, 0.799, 0.801, 0.799, 0.79, 0.759], "HSE06": [1.491, null, null, 1.63, null, null, 1.491]}}, "r²SCAN+rVV10_structure_of_the_stack": {"cell_A": [[3.4685, -2.0026, 0.0], [3.4685, 2.0026, 0.0], [0.0, 0.0, 37.0]], "fractional_positions": {"Se": "0.0000 0.0000 0.1988; 0.0000 0.0000 0.3434; 0.3333 0.3333 0.4278; 0.3333 0.3333 0.5722; 0.0000 0.0000 0.6566; 0.0000 0.0000 0.8012", "In": "0.3333 0.3333 0.2334; 0.3333 0.3333 0.3088; 0.6667 0.6667 0.4623; 0.6667 0.6667 0.5377; 0.3333 0.3333 0.6912; 0.3333 0.3333 0.7666"}}, "run_times": ["r²SCAN+rVV10 relaxation in VASP, 2 runs (4 atoms): 139 to 314 s each on 8 vCPUs (AMD EPYC, Intel Xeon).", "r²SCAN+rVV10 relaxation in VASP (12 atoms): 969 s on 16 vCPUs (AMD EPYC).", "r²SCAN+rVV10 single point and bands in a field in VASP, 6 runs (12 atoms): 342 to 1,812 s each on 32 vCPUs (AMD EPYC, Intel Xeon).", "r²SCAN+rVV10 single point and bands in VASP (12 atoms): 388 s on 32 vCPUs (AMD EPYC).", "rev-vdW-DF2 relaxation in VASP, 2 runs (4 to 12 atoms): 170 to 464 s each on 8 vCPUs (AMD EPYC).", "rev-vdW-DF2 single point and bands in a field in VASP, 6 runs (12 atoms): 244 to 883 s each on 16 vCPUs (AMD EPYC, Intel Xeon).", "rev-vdW-DF2 single point and bands in VASP (12 atoms): 219 s on 16 vCPUs (AMD EPYC).", "LDA relaxation in VASP, 2 runs (4 to 12 atoms): 49 to 382 s each on 8 vCPUs (AMD EPYC).", "LDA single point and bands in a field in VASP, 6 runs (12 atoms): 165 to 1,253 s each on 16 vCPUs (AMD EPYC, Intel Xeon).", "LDA single point and bands in VASP (12 atoms): 244 s on 16 vCPUs (AMD EPYC).", "HSE06-D3(BJ) single point in VASP, 3 runs (12 atoms): 893 to 1,341 s each on 32 vCPUs (AMD EPYC)."]}